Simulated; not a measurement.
{"formula": "RbCuMnTe2", "space_group": "I-4m2", "property": "effective masses", "method": {"name": "r²SCAN+rVV10 without spin–orbit coupling or phonons, as the bare bands' conductivity masses, averaged over each edge's carriers at 300 K", "program": "The DFT code and BoltzTraP2 26.3.1", "known_error": "We have no test on magnets, whose masses depend strongly on the functional."}, "notes": ["A carrier's mass is the harmonic mean over directions.", "The distance to the next band is the least at one k-point, among the states within 0.1 eV of the edge.", "Spin–orbit coupling on its heavy atoms can change the masses markedly.", "The moments are held in their order, which a real crystal may have lost at 300 K. Another order, even of nearly the same energy, can halve or double a heavy mass.", "Values are capped at 50 mₑ. A heavier mass is only rough, and the interpolation's noise can make it far too light.", "The remaining notes are on the crystal's structure and ground state.", "Without a U, the gap in r²SCAN+rVV10 of a compound with moments on an open d shell can be several times too narrow.", "r²SCAN+rVV10 can choose the wrong magnetic order, or give one to a crystal that really has none."], "structure": {"cell": {"a": 4.301, "c": 15.149}, "sites": [["Rb", "2a", 0, 0, 0], ["Cu", "2c", 0, 0.5, 0.25], ["Mn", "2d", 0, 0.5, 0.75], ["Te", "4e", 0, 0, 0.3567]], "relaxed_in": "r²SCAN+rVV10", "starting_structure": "a calculated one, made by putting other elements into a structure from the Materials Project or the Crystallography Open Database and relaxing it with the learned potential PET-OMat"}, "values": {"electron_mass_mₑ": 1.1, "electron_masses_by_direction_mₑ": {"in the ab plane": 0.75, "along c": 10}, "electron_density_of_states_mass_mₑ": 1.8, "effective_density_of_conduction_states_at_300_K_per_cm3": 6.3e+19, "distance_to_the_next_conduction_band_of_its_spin_eV": 0.04, "hole_mass_mₑ": 0.7, "hole_masses_by_direction_mₑ": {"in the ab plane": 0.47, "along c": "over 50"}, "hole_density_of_states_mass_mₑ": 1.8, "effective_density_of_valence_states_at_300_K_per_cm3": 6.2e+19, "distance_to_the_next_valence_band_of_its_spin_eV": 0.29}, "ground_state": {"method": "r²SCAN+rVV10", "program": "dft", "energy_above_hull_meV_per_atom": 0, "magnetic_order": "antiferromagnetic"}, "notes_on_the_results": {"notes": ["Holes: 0.47 mₑ in the ab plane and 85 along c, with a harmonic mean of 0.70. Their density-of-states mass, with all bands and valleys, is 1.83 mₑ. At the edge's own wavevector, the next band of its spin lies 0.41 eV lower. Among the states within 0.1 eV of the edge, that vertical distance falls to about 0.29 eV.", "The magnetic cell is twice as large as the crystal's primitive cell. That folds the bands, so the next band can be the same one, brought from another wavevector."]}, "run_times": {"this_property": ["r²SCAN+rVV10 single point with band energies, 7 runs (10 atoms, 144 k-points, spin-polarised): from 8 s (bands at 2 k-points) to 3.5 min (bands at 320 k-points) on 16 vCPUs, summing to 8.2 min.", "BoltzTraP2, band interpolation and Boltzmann transport (10 atoms, 12 bands, 639 irreducible k-points): 16 s on 4 vCPUs (AMD EPYC).", "Together these used 2.2 vCPU-hours."]}}